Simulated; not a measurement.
{"formula": "CuV2O6", "space_group": "C2/m", "property": "refractive index and optical absorption", "method": {"name": "r²SCAN by independent particles, moved to HSE06's gap, without excitons, local fields, phonons or spin–orbit coupling", "program": "dft", "known_error": "We have no test on magnets, and in our tests on 54 other crystals with direct gaps over 1.2 eV, it missed the refractive index measured below the gap by 3% on average."}, "notes": ["The onsets share the error of HSE06's gap. In our tests on nine magnetic oxides of copper, HSE06's gap was always wider than the measured one, by 1.4 eV on average.", "The remaining notes are on the crystal's structure and ground state.", "r²SCAN can choose the wrong magnetic order, or give one to a crystal that really has none."], "caution": "Some of these results are doubtful; see the notes after them.", "values": {"refractive_index_at_long_wavelengths": 2.31, "electronic_permittivity": 5.35, "refractive_index_at_589_nm": 2.41, "refractive_index_at_589_nm_by_polarisation": {"along b": 2.3, "nearly perpendicular to the ab plane": 2.36, "at 4° from a": 2.56}, "birefringence_at_long_wavelengths": 0.226, "birefringence_at_589_nm": 0.258, "abbe_number": 18, "onset_of_direct_absorption_at_1_per_μm_eV": 3.46, "onset_above_band_gap_eV": 0.19, "onset_of_direct_absorption_at_10_per_μm_eV": 3.83, "direct_absorption_at_589_nm_per_μm": 0, "efficiency_of_an_ideal_solar_cell_0.5_μm_thick_by_direct_absorption_percent": 1.4}, "structure": {"cell": {"a": 9.197, "b": 3.502, "c": 6.507, "beta": 109.03}, "sites": [["Cu", "2a", 0, 0, 0], ["V", "4i", 0.1985, 0, 0.6646], ["O", "4i", 0.0371, 0, 0.7337], ["O", "4i", 0.3034, 0, 0.4279], ["O", "4i", 0.3464, 0, 0.8919]], "relaxed_in": "r²SCAN", "starting_structure": "a calculated one from the Alexandria database"}, "ground_state": {"method": "r²SCAN", "program": "dft", "energy_above_hull_meV_per_atom": 8, "magnetic_order": "antiferromagnetic"}, "notes_on_the_results": {"notes": ["Every transition is moved up by 2.09 eV, which makes the least direct gap 3.33 eV, as in HSE06. The band gap in HSE06 is 3.27 eV, and without phonons nothing is absorbed between the two.", "The transition across r²SCAN's least direct gap is forbidden or nearly so: its Kane energy 2|p|²/m is under 0.01 eV. The first transition at that point whose mean Kane energy is 1 eV or more lies 2.75 eV higher.", "The polarisations' onsets lie close together: their spread, from where one reaches 1 per μm to where all do, is 0.08 eV.", "Up to 10 eV, the mean ε₂, smoothed, has peaks of 1.0 at 3.8 eV, 8.5 at 6.0 eV and 6.8 at 8.2 eV.", "The shift exceeds the gap that it corrects, so the strength of the absorption near the edge is uncertain. Where that absorption is strong, the index is uncertain too, even at long wavelengths. In a magnet one shift for all transitions is crude, and those within an ion's own shell, which colour many such crystals, are missing.", "The remaining notes are on the crystal's structure and ground state.", "The crystal lies 8 meV per atom above another structure of this formula, one from the Materials Project in space group P-1.", "Without a U, the gap in r²SCAN of a compound with moments on an open d shell can be several times too narrow."]}, "run_times": {"this_property": ["HSE06 single point with band energies (18 atoms, 36 k-points, bands at 7 k-points, spin-polarised): 47 s on 16 vCPUs (AMD EPYC).", "r²SCAN single point with independent-particle optics, 2 runs (18 atoms, 225 k-points, spin-polarised): 50 s (1 k-point for the optics, 43 empty bands) and 12 min (67 empty bands) on 16 vCPUs (AMD EPYC).", "Together these used 3.7 vCPU-hours."]}}